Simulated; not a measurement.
{"formula": "Sr2BiRhO6", "space_group": "C2/m", "property": "effective masses", "method": {"name": "r²SCAN without spin–orbit coupling or phonons, as the bare bands' conductivity masses, averaged over each edge's carriers at 300 K", "program": "The DFT code and BoltzTraP2 26.3.1", "known_error": "We have no test on the edges of a gap that may lie between d levels, whose masses depend strongly on the functional."}, "notes": ["A carrier's mass is the harmonic mean over directions.", "The distance to the next band is the least at one k-point, among the states within 0.1 eV of the edge.", "Spin–orbit coupling on its heavy atoms can change the masses markedly.", "Coordinates of k are in the reciprocal axes of the conventional cell."], "caution": "Some of these results are doubtful; see the notes after them.", "values": {"electron_mass_mₑ": 1.4, "electron_masses_by_direction_mₑ": {"at 3° from [10−1]": 1.0, "along b": 1.1, "at 23° from the normal to the ab plane": 3.0}, "electron_density_of_states_mass_mₑ": 2.2, "effective_density_of_conduction_states_at_300_K_per_cm3": 8.4e+19, "conduction_bottom_at": "near k = (0.01, 0.45, −0.5)", "distance_to_the_next_conduction_band_eV": 2.01, "hole_mass_mₑ": 2.0, "hole_masses_by_direction_mₑ": {"along b": 1.7, "at 9° from the normal to the ab plane": 1.7, "at 9° from a": 2.7}, "hole_density_of_states_mass_mₑ": 2.1, "effective_density_of_valence_states_at_300_K_per_cm3": 7.8e+19, "valence_top_at": "zone-boundary point k = (1, 0, 0)", "distance_to_the_next_valence_band_eV": 0.29}, "structure": {"cell": {"a": 9.889, "b": 5.708, "c": 5.858, "beta": 125.34}, "sites": [["Sr", "4i", 0.2459, 0, 0.7351], ["Bi", "2a", 0, 0, 0], ["Rh", "2d", 0, 0.5, 0.5], ["O", "4i", 0.2575, 0, 0.1673], ["O", "8j", 0.053, 0.2551, 0.3087]], "relaxed_in": "r²SCAN", "starting_structure": "a calculated one, made by putting other elements into a structure from the Materials Project or the Crystallography Open Database and relaxing it with the learned potential PET-OMat"}, "ground_state": {"method": "r²SCAN", "program": "dft", "energy_above_hull_meV_per_atom": 38, "magnetic_order": "none"}, "notes_on_the_results": {"notes": ["HSE06 puts the conduction bottom at zone-boundary point k = (0.5, 0.5, −0.5), so the electrons' masses may differ from these.", "The gap of these bands, 0.14 eV, is well under HSE06's with spin–orbit coupling, 1.02, but HSE06 can overstate the gaps of such compounds, so either may be the nearer.", "The remaining notes are on the crystal's structure and ground state.", "In r²SCAN, a gap as narrow as this crystal's is often half the real one, or less."]}, "run_times": {"this_property": ["r²SCAN single point with band energies, 5 runs (10 atoms, 180 k-points): from 7 s (bands at 114 k-points) to 15 s (bands at 293 k-points) on 16 vCPUs (AMD EPYC), summing to 57 s.", "r²SCAN single point with band energies (10 atoms, 180 k-points, bands at 1 k-point): 10 s on 4 vCPUs (AMD EPYC).", "BoltzTraP2, band interpolation and Boltzmann transport (10 atoms, 3 bands, 621 irreducible k-points): 9 s on 4 vCPUs (AMD EPYC).", "Together these used 16 vCPU-minutes."]}}